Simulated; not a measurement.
{"formula": "VRuPt2", "space_group": "P4/mmm", "property": "optical response and colour of a metal", "method": {"name": "r²SCAN", "program": "dft", "known_error": "In our tests on 21 metals, its reflectance near 633 nm missed the measured one by 4 percentage points in the median, but by 19 to 28 in copper, TiN and AuAl₂, and in an earlier test by 38 in VN."}, "notes": ["The spectrum is that of independent particles, without local fields or spin–orbit coupling. The free electrons' damping isn't calculated, but taken as 0.1 eV. The transitions between bands are smeared by 0.1 eV, and their lifetimes, which would smooth peaks and dips, are left out.", "A reflectance is a flat surface's at normal incidence, and the colour is that of its mirror reflection in daylight. They and ε are means over polarisations. The film is free-standing and has that mean ε, and the sunlight is AM1.5G. The sphere is far smaller than the wavelength, and a value for a range is a mean over photon energy.", "These are the figures of the magnetic order that is given, and can change much with that order. The plasma energy and colour can be far off if the moments are false.", "The lowest plasmon is taken as the first energy at which ε₁ rises through zero with an ε₂ under 2, or under 5 if that zero is sharp.", "The remaining notes are on the crystal's structure and ground state.", "r²SCAN can give a metal moments that are too large, or that the real one lacks, and can choose the wrong order."], "values": {"unscreened_plasma_energy_of_free_electrons_eV": 5.93, "least_unscreened_plasma_energy_over_polarisations_eV": 5.86, "polarisation_of_plasmon_and_onset": "none, as they are those of the mean ε", "lowest_plasmon_eV": null, "interband_onset_eV": null, "reflectance_percent": {"450 nm": 71, "550 nm": 66, "633 nm": 67, "650 nm": 66}, "permittivity_at_633_nm": {"ε1": 1.0, "ε2": 48}, "interband_ε2": {"0.5 eV": 41, "0.75 eV": 39, "1 eV": 41, "1.25 eV": 41, "1.5 eV": 44, "2 eV": 47, "3 eV": 24, "5 eV": 6.9}, "colour_CIELAB": {"L*": 85, "a*": 2, "b*": -3, "C*": 3}, "sunlight_absorbed_by_an_opaque_piece_percent": 33, "daylight_through_a_10_nm_film_percent": 8, "width_of_hyperbolic_range_eV": 0.0, "absorption_of_a_small_sphere_in_water_um2_per_um3": {"400 to 700 nm": 6.9, "700 to 1350 nm": 2.9}, "mean_interband_ε2_from_800_to_2500_nm": 41}, "structure": {"cell": {"a": 3.794, "c": 3.955}, "sites": [["V", "1a", 0, 0, 0], ["Ru", "1c", 0.5, 0.5, 0], ["Pt", "2e", 0, 0.5, 0.5]], "relaxed_in": "r²SCAN", "starting_structure": "a calculated one from the Alexandria database"}, "ground_state": {"method": "r²SCAN", "program": "dft", "energy_above_hull_meV_per_atom": 28, "magnetic_order": "ferrimagnetic"}, "notes_on_the_results": {"notes": ["The free electrons' plasma energy is 5.93 eV (5.9 across c and 6.1 along c). The mean ε₁ first rises through zero at 0.95 eV, but with an ε₂ of 45 that is too damped to count as a plasmon. The mean ε has no plasmon up to 24 eV.", "Up to 8 eV, the mean ε₂ of the transitions between bands has a local peak of 48 at 1.8 eV. It is already over 1 at 0.3 eV, the lowest energy that is looked at, so no onset is given.", "At 633 nm, by axis, ε is 4.3 + 52i across c and −5.6 + 42i along c.", "The absorption of a small sphere of it in water has no strong, clear peak between 0.5 and 5 eV, but rises to 64 μm² per μm³ by 5 eV. The sphere's plasmon needs ε₁ near −3.5 and a small ε₂.", "From 0.85 eV to 1.25 eV, ε₁ is negative for one polarisation and positive for another, and that is the widest of several such stretches. But to count as hyperbolic it has to be larger in size than ε₂ in both, and no such range is 0.05 eV wide. Within that stretch it comes nearest at 1.01 eV, where ε is 8.3 + 46i across c and −7.8 + 42i along c."]}, "run_times": {"this_property": ["r²SCAN single point with independent-particle optics (4 atoms, 3,564 k-points, 891-point k-mesh for the optics, 75 bands, k·p interpolation between the k-points, spin-polarised): 81 s on 4 vCPUs (AMD EPYC)."]}}